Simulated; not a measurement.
{"formula": "CuC2N3", "space_group": "Cmcm", "property": "self-trapping of a carrier as a small polaron", "of": {"carrier": "hole"}, "method": {"name": "r²SCAN+rVV10 supercell at one k-point, searched from several distortions in PBEsol, with the carrier's self-interaction avoided by taking its energy from an orbital of the distorted, neutral cell and its forces from a run with a twentieth of it", "program": "VASP 6.6.1, with our DFT code for the permittivities", "known_error": "In 34 cases in oxides and halides, of which only three were free holes, it agreed with measurement on whether a carrier traps itself."}, "notes": ["A starting distortion around a single atom was calculated for Cu and N, and for no other element.", "The remaining notes are on the crystal's structure and ground state.", "The gap in r²SCAN+rVV10 is typically 20 to 30% too narrow, by our tests."], "values": {"trapping_energy_eV": 0.0}, "structure": {"cell": {"a": 3.37, "b": 5.791, "c": 15.611}, "sites": [["Cu", "4a", 0, 0, 0], ["C", "8f", 0, 0.1842, 0.1767], ["N", "4c", 0, 0.2846, 0.25], ["N", "8f", 0, 0.1197, 0.1059]], "relaxed_in": "r²SCAN+rVV10", "starting_structure": "a calculated one from the Materials Cloud three-dimensional crystals database, as copied in the data set Massive Atomic Diversity"}, "ground_state": {"method": "r²SCAN+rVV10", "program": "our DFT code", "energy_above_hull_meV_per_atom": 346, "magnetic_order": "none"}, "notes_on_the_results": {"notes": ["The supercell has 108 atoms, and its images lie 10.1 Å apart. In that cell, at one mean-value k-point, away from Γ, VASP relaxed four starting distortions with PBEsol, in which none bound the hole, and then the likeliest of them with r²SCAN+rVV10. In r²SCAN+rVV10, at that k-point, the undistorted cell's highest filled orbital is 95% on Cu, counting only what lies within spheres about the atoms.", "No self-trapped hole was found. From the likeliest starting structure it spread too far to count as localised in both functionals, even when the forces that it exerts on the atoms were artificially increased. So the trapping energy is given as 0. A large polaron, wider than the cell, isn't ruled out."]}, "run_times": {"this_property": ["Our DFT code, r²SCAN single point, 2 runs (12 atoms): 7 s (288 k-points) and 9 s (60 k-points) on 4 vCPUs.", "Our DFT code, r²SCAN single point with band energies, 2 runs (12 atoms, 60 k-points): 5 s (bands at 12 k-points) and 13 s (bands at 106 k-points) on 4 vCPUs (Intel Xeon 6975P-C).", "Our DFT code, r²SCAN DFPT Γ-point phonons, permittivity and Born charges with their ground state (12 atoms, 128 k-points, further k-points of its own for the field's response): 2.3 min on 4 vCPUs (Intel Xeon Platinum 8488C)."]}}